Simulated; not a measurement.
{"formula": "Be2ICl3", "space_group": "Cm", "property": "effective masses", "method": {"name": "r²SCAN+rVV10 without spin–orbit coupling or phonons, as the bare bands' conductivity masses, averaged over each edge's carriers at 300 K", "program": "The DFT code and BoltzTraP2 26.3.1", "known_error": "We have no test on bands as narrow as its holes', whose masses depend strongly on the functional, and whose real carriers often hop as small polarons, while in our tests the electrons' masses of 12 semiconductors were 8% off HSE06's."}, "notes": ["A carrier's mass is the harmonic mean over directions.", "The distance to the next band is the least at one k-point, among the states within 0.1 eV of the edge.", "Spin–orbit coupling on its heavy atoms can change the masses markedly.", "Coordinates of k are in the reciprocal axes of the conventional cell.", "The remaining notes are on the crystal's structure and ground state.", "The gap of a halide in r²SCAN+rVV10 is typically 25 to 35% too narrow, by our tests.", "With spin–orbit coupling a gap in r²SCAN+rVV10 is usually too narrow, so it needn't be nearer the real one than the gap without."], "structure": {"cell": {"a": 11.719, "b": 5.372, "c": 5.473, "beta": 115.34}, "sites": [["Be", "4b", 0, 0.2418, 0], ["I", "2a", 0.3638, 0, 0.626], ["Cl", "2a", 0.1053, 0, 0.8982], ["Cl", "2a", 0.6027, 0, 0.2761], ["Cl", "2a", 0.9049, 0, 0.1299]], "relaxed_in": "r²SCAN+rVV10", "starting_structure": "a calculated one from the Open Quantum Materials Database"}, "values": {"electron_mass_mₑ": 0.69, "electron_masses_by_direction_mₑ": {"along b": 0.61, "at 5° from the normal to the ab plane": 0.64, "at 5° from a": 0.89}, "electron_density_of_states_mass_mₑ": 0.7, "effective_density_of_conduction_states_at_300_K_per_cm3": 1.5e+19, "conduction_bottom_at": "Γ", "distance_to_the_next_conduction_band_eV": 0.22, "hole_mass_mₑ": 9.3, "hole_masses_by_direction_mₑ": {"at 23° from [10−1]": 5.9, "along b": 11, "at 20° from [101]": 17}, "hole_density_of_states_mass_mₑ": 16, "effective_density_of_valence_states_at_300_K_per_cm3": 1.6e+21, "valence_top_at": "zone-boundary point k = (0.5, 0.5, −0.5)", "distance_to_the_next_valence_band_eV": 0.42}, "ground_state": {"method": "r²SCAN+rVV10", "program": "dft", "energy_above_hull_meV_per_atom": 30, "magnetic_order": "none"}, "run_times": {"this_property": ["r²SCAN+rVV10 single point with band energies (6 atoms, 60 k-points, bands at 94 k-points): 10 s on 4 vCPUs (AMD EPYC).", "r²SCAN+rVV10 single point with band energies, 4 runs (6 atoms, 60 k-points): from 9 s (bands at 320 k-points) to 14 s (bands at 262 k-points) on 16 vCPUs (Intel Xeon), summing to 43 s.", "BoltzTraP2, band interpolation and Boltzmann transport (6 atoms, 4 bands, 609 irreducible k-points): 7 s on 4 vCPUs (Intel Xeon).", "Together these used 13 vCPU-minutes."]}}